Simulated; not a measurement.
{"formula": "K2AuI", "space_group": "P2_1/m", "property": "refractive index and optical absorption", "method": {"name": "r²SCAN+rVV10 by independent particles, moved to HSE06's gap, without excitons, local fields, phonons or spin–orbit coupling", "program": "dft", "known_error": "In our tests on 54 crystals with direct gaps over 1.2 eV, it missed the refractive index measured below the gap by 3% on average, while Abbe numbers were about a quarter too high, and absorption near the edge was often only half the measured."}, "notes": ["If p, d or f levels of Au and I form a band edge, spin–orbit coupling mixes them, which can brighten a weak or forbidden transition, though not one that parity forbids, and can shrink the spread between polarisations.", "The onsets share the error of HSE06's gap. In our tests on 150 semiconductors to which it gave 1 to 4 eV, HSE06 missed the measured gap by 0.3 eV on average, and was up to about 1 eV too narrow in ionic ones.", "Coordinates of k are in the reciprocal axes of the conventional cell.", "The remaining notes are on the crystal's structure and ground state.", "In our tests on compounds of Rh, Ir, Pd, Pt or Au with oxygen or a halogen, the gap in r²SCAN+rVV10 was typically 30 to 50% narrower than HSE06's, which may itself be too wide."], "values": {"refractive_index_at_long_wavelengths": 2.27, "electronic_permittivity": 5.22, "refractive_index_at_589_nm": 2.83, "refractive_index_at_589_nm_by_polarisation": {"along c": 2.17, "perpendicular to the bc plane": 2.56, "along b": 3.74}, "birefringence_at_long_wavelengths": 0.559, "birefringence_at_589_nm": 1.577, "abbe_number": null, "onset_of_direct_absorption_at_1_per_μm_eV": 1.75, "onset_above_band_gap_eV": 0.29, "onset_of_direct_absorption_at_10_per_μm_eV": 1.97, "direct_absorption_at_589_nm_per_μm": 17, "efficiency_of_an_ideal_solar_cell_0.5_μm_thick_by_direct_absorption_percent": 22.0}, "structure": {"cell": {"a": 6.698, "b": 4.884, "c": 9.128, "beta": 102.71}, "sites": [["K", "2e", 0.1708, 0.25, 0.1414], ["K", "2e", 0.3019, 0.25, 0.6885], ["Au", "2e", 0.6206, 0.25, 0.0355], ["I", "2e", 0.7761, 0.25, 0.5946]], "relaxed_in": "r²SCAN+rVV10", "starting_structure": "a calculated one from the Alexandria database"}, "ground_state": {"method": "r²SCAN+rVV10", "program": "dft", "energy_above_hull_meV_per_atom": 40, "magnetic_order": "none"}, "notes_on_the_results": {"notes": ["Every transition is moved up by 0.09 eV, which makes the least direct gap 1.71 eV, as in HSE06. The band gap in HSE06 is 1.46 eV, and without phonons nothing is absorbed between the two.", "The transition across r²SCAN+rVV10's least direct gap, at a point near k = (0.17, 0, −0.42), is weak: its Kane energy 2|p|²/m is 0.64 eV, as a mean over polarisations. The first transition at that point whose mean Kane energy is 1 eV or more lies 1.47 eV higher.", "Some polarisation reaches 1 per μm at 1.71 eV, and at 2.84 eV all of them do, a spread of 1.12 eV. The first polarisation lies nearly perpendicular to the bc plane and the last at 3° from c, 79° apart.", "Up to 9 eV, the mean ε₂, smoothed by 0.1 eV, has peaks of 5.2 at 2.2 eV, 4.4 at 3.7 eV, 2.7 at 5.7 eV and 3.2 at 6.6 eV.", "Light of 589 nm lies above the direct gap, so the index there is the real part of a complex one, which we haven't tested and which can change fast with the wavelength. The mean index doesn't rise from 656 nm to 486, where it is 2.98 and 2.40, so it has no Abbe number.", "The mean indices, the absorption, its onsets and the efficiency are from n and k averaged over the three principal polarisations, whose permittivities are the eigenvalues of the complex tensor. The electronic permittivity is the mean of those eigenvalues in the static limit, and so needn't be the mean index squared. At 589 nm the three polarisations have indices of 2.17, 2.56 and 3.74, and coefficients 4πk/λ of 0.57, 9.0 and 40 per μm. The onsets that are given for single polarisations are for linear ones, which needn't be these. Where the polarisations differ much, a real film or powder can be far from their mean, depending on its grains' size and orientation.", "Sunlight (AM1.5G) offers 30.3 mA/cm² above the band gap of 1.46 eV, of which a film 500 nm thick on a mirror, with no reflection at its front, absorbs 20.7 by direct transitions. With only the radiative loss of a perfect absorber with that gap, a film's efficiency would be 22.0%."]}, "run_times": {"this_property": ["HSE06 single point with band energies (8 atoms, 48 k-points, bands at 9 k-points): 32 s on 16 vCPUs (AMD EPYC).", "r²SCAN+rVV10 single point with independent-particle optics (8 atoms, 60 k-points, 30-point k-mesh for the optics, 104 bands, k·p interpolation between the k-points): 61 s on 4 vCPUs (Intel Xeon).", "r²SCAN+rVV10 single point with independent-particle optics (8 atoms, 60 k-points, 1 k-point for the optics, 18 empty bands): 25 s on 4 vCPUs (Intel Xeon).", "Together these used 14 vCPU-minutes."]}}